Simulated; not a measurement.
{"title": "A matched pair for the selective deposition of Ru: RuO₄, with no inhibitor, on Cu(111) and on SiOCH", "precursor": "RuO₄ [ruthenium tetroxide]", "co-reactant": "H₂ [hydrogen]", "series": ["Selective deposition: each precursor, with no inhibitor, on two surfaces. The first is bare Cu(111), and the second is methylated amorphous SiO₂ (a model of SiOCH), with 2.8 Si–CH₃ and 1.4 OH per nm²"], "method": "Plane-wave PAW DFT, on periodic slabs. Learned potentials quenched any glass and proposed the poses and paths, and r²SCAN+rVV10 refined the lowest, so it gives the structures, bond lengths and charges. The other functionals' energies are single points on those structures, with hybrids only where the slab has a gap. A lower pose or path may exist, and only a few sorts of first reaction were searched.", "known_errors": "Such calculations failed our test of whether they predict a measured selectivity. A kinetic rule, which we fixed beforehand, turned their energies into a call of growth on one surface, on the other, or with no selectivity. It was right for 22 of 50 published cases (44%), where always saying “no selectivity” is right for 25. Of the 25 selective cases it got 6 and had 3 backwards, and it called 9 of the other 25 selective. Where all the functionals agreed it was right for 19 of 38. On 24 further cases it got 11, as does that same guess. This tests the slabs, the energies and that rule together, and says nothing of any one energy's accuracy. The simpler comparisons of rates that are given here weren't tested themselves, and neither they nor the methods' agreement should be read as a forecast of whether or where a film grows. Each surface is one small, ideal patch, which is taken to stay as it is. A rate is that of the most reactive site that was found, however scarce, so a face with few such sites can seem as reactive as one with many. Steps, grain boundaries, dirt, later reactions, the precursor's decomposition in the gas and the growth of nuclei are left out, so a ratio of first steps' rates isn't a film's selectivity. This method's transition states missed our check against measurements: r²SCAN+rVV10 put 18 of 19, mostly of small molecules on silicon and metals, lower against the gas than experiments do, and was off by 0.38 eV on average (76% of their mean size, or 3.7 decades in a rate at 250 °C), and rev-vdW-DF2 by 0.30 eV (59%). A second check judged r²SCAN+rVV10's mean errors by pass marks that we fixed beforehand. Its measurements are mostly of small molecules, and its desorptions mostly of weakly bound ones, near 200 K. The 55 free-energy barriers to desorption from metals were 22% off, mostly too high, which passes, but is no better than guessing one value for all (rev-vdW-DF2 was 30% off, mostly too low, and misses). Without Au and Ag r²SCAN+rVV10's error is 32%, which would miss. The 31 on bare oxides and graphite were 18% off, which passes (rev-vdW-DF2 was 29% off, and misses). The 20 prefactors of desorption were 1.5 decades off, mostly too high, which only just passes, but is no better than guessing one value for all. The 16 free-energy barriers to a first reaction on metals were 26% off, mostly too low, which misses (rev-vdW-DF2 was 26% off, mostly too low, and misses). The 14 free-energy barriers to a layer's decomposition on metals were 51% off, mostly too high, which misses, and is no better than guessing one value for all (rev-vdW-DF2 was 50% off, and misses). The worst was four times too high, in a perfect layer that left its fragments no free site, and 3 more layers gave no value. The 10 chances that a precursor reacts at a collision were 4.2 decades off, too high in 8, which misses, and is no better than guessing one value for all (rev-vdW-DF2 was 4.0 decades off, too high in 8, and misses). About half of those references are our estimates from the dose that saturates a face, whereas the calculation is for its best site. The 12 chances that H₂ or CH₄ reacts at a collision with a metal were 1.6 decades off, too high in 12, which passes (rev-vdW-DF2 was 1.0 decades off, too high in 10, and passes). The 43 full layers' densities were 27% off, which misses. On metals the outcome was right for 42 of 43 molecules that react on heating, and 18 of 27 that leave whole, which misses. Another 5 of its slowest cases hadn't ended. No rate was checked for a precursor of Mo, Ru or Hf, on a native oxide, or for any precursor on a layer. The SiOCH slab may not be in its lowest form. ", "definitions": "Energies are electronic ones, in eV, with no zero-point term. A binding energy, a top and a reaction energy count from the surface and the molecule apart, and are negative where they lie lower. A reaction's top is its highest saddle, or what stands in for one, and its products may lie higher still. Its barrier is that top above the whole molecule's bound state, as it's given. No barrier was searched between that state and the gas or a path's start, so the desorption barrier is taken as the binding's size. A reaction's values are those of the site where its path was followed, and its product may lie lower at another. A table of the fastest reaction's rates takes each method's own fastest at each temperature. A star marks what is bound to the surface, and ·H a molecule or ligand that has taken up a hydrogen.", "rates": {"about": "Rates are by transition-state theory, from each named method's energies on r²SCAN+rVV10's structures, with a value for each temperature. The spread is the range of the methods' logarithms. rev-vdW-DF2 and optB88-vdW are close kin, so their agreement shows little. Gases are ideal, with their translation, rigid rotation, symmetry number and spin. Calculated vibrations are r²SCAN+rVV10's harmonic ones, of the whole molecule and of the surface's light atoms that it engages. A small imaginary one counts as real, and any under 50 cm⁻¹ is raised to that. Estimated vibrations come from a rule of ours, which turns a gas's rigid motions into soft vibrations and is fitted to calculated ones, so their prefactors are only typical ones. On 919 calculated states, most of them outside that fit, it misses the free energy's thermal part by 12% on average (about 13-fold in a rate at 280 °C), and by far more with bulky ligands, so it's shifted to match a like calculated state where there is one. Where H₂ meets a precursor's fragment, the estimate for a top or an added product is instead the median of the like calculated ones, which misses those by 7% on average. Every site is taken to cover 0.2 nm², to match the calculated one, to ignore its neighbours and to trap each molecule that strikes it while it's empty. Desorption follows from that by detailed balance. “At once” marks a constant over kT/h, about 10¹³ s⁻¹, where this theory fails and no spread is given. A reaction's rate is how fast an unreacted site is converted for good, if that were its only reaction. A product can fall back until its by-product leaves, or until a further step uses it up, which is assumed to take a second. Only the time that a site spends unreacted is counted, so a rate can exceed that step's. An H atom that splits off an arriving molecule on a metal is assumed not to return. The rate includes the wait for a molecule, so it can't exceed the collisions, and methods that all reach that limit may still differ on the barrier. Tunnelling, other conformers and a weakly bound molecule's free gliding are left out, so the spread isn't the whole error. These are single steps on an ideal face, and not rates of growth.", "celsius": [150, 250, 350], "pressures_Pa": {"precursor": 10, "co-reactant": 100}}, "surfaces": {"Cu(111)": {"is": "bare Cu(111)", "work_function_eV": {"r²SCAN+rVV10": 4.93}}, "SiOCH": {"is": "methylated amorphous SiO₂ (a model of SiOCH), with 2.8 Si–CH₃ and 1.4 OH per nm²", "note": "This is one patch of 1.5 nm² of one glass, whose sites differ from each other and from other patches'. It has strained small rings, and hollows about 5 Å deep. Its methyls are all on top, where a real low-k film also has them inside, and often pores.", "slab's_band_edges_from_the_vacuum_eV": {"r²SCAN+rVV10": {"highest_filled": -7.73, "lowest_empty": -1.43}, "HSE06-D3(BJ)": {"highest_filled": -8.57, "lowest_empty": -1.24}}}}, "precursor_on_the_clean_surfaces": {"Cu(111)": {"cell": "0.88 nm², 64 atoms before the gas, 4×4 k-points and 540 eV", "whole_molecule": {"held_by": "9 bonds between its O and the face's Cu and 1 bond between its Ru and the face's Cu", "shortest_distances_Å": {"its O to the face's Cu": 1.97, "its Ru to the face's Cu": 2.66}, "its_most_stretched_bond": "Ru–O, by 14%", "bader_charge_of_the_bound_molecule_e": -1.94, "binding_energy_eV": {"r²SCAN+rVV10": -3.62, "rev-vdW-DF2": -2.58, "optB88-vdW": -2.7, "spread": "1.04 eV (29%)"}, "vibrations": "calculated", "desorption": {"log10_prefactor_per_second_at_250_C": 16.9, "log10_rate_constant_per_second": {"r²SCAN+rVV10": [-25.5, -17.4, -11.9], "rev-vdW-DF2": [-13.1, -7.3, -3.5], "optB88-vdW": [-14.5, -8.4, -4.4], "spread": [12.4, 10.1, 8.4]}}}, "fastest_reaction_by_r²SCAN+rVV10_at_250_C": {"equation": "RuO₄ → RuO₃* + O*", "doubts": ["Some of these results are doubtful; see the notes after them."], "sort": "scission of its Ru–O bond", "lengths_at_its_top_Å": {"Ru–O, parting": 2.71}, "bader_charge_of_the_gas's_atoms_at_its_end_e": -2.28, "barrier_eV": {"r²SCAN+rVV10": 0.81, "rev-vdW-DF2": 0.79, "optB88-vdW": 0.8, "spread": "0.02 eV (2%)"}, "top_eV": {"r²SCAN+rVV10": -2.81, "rev-vdW-DF2": -1.79, "optB88-vdW": -1.9, "spread": "1.02 eV (36%)"}, "reaction_energy_eV": {"r²SCAN+rVV10": -3.31, "rev-vdW-DF2": -2.19, "optB88-vdW": -2.28, "spread": "1.12 eV (34%)"}, "vibrations": "calculated", "log10_prefactor_per_second_at_250_C": 13.0, "notes_on_the_results": {"doubts": ["By r²SCAN+rVV10 at 250 °C its product mostly falls back, so its rate rests on the assumed further step, and would be higher if that is quicker, as when its parts move apart on the metal or one of them desorbs.", "One of its bonds parts where no saddle was located, so its saddle is that of another stage.", "Its reaction energy is that of a lower form of the product, to which no way was calculated."]}}, "log10_rate_of_the_fastest_reaction_per_site_per_second": {"r²SCAN+rVV10": [-3.0, -2.3, -1.9], "rev-vdW-DF2": [-3.9, -3.1, -2.5], "optB88-vdW": [-4.2, -3.3, -2.7], "spread": [1.2, 1.0, 0.8]}}, "SiOCH": {"cell": "1.45 nm², 109 atoms before the gas, 1×1 k-points and 540 eV", "doubts": ["Some of these results are doubtful; see the notes after them."], "whole_molecule": {"held_by": "1 hydrogen bond between its O and the face's H", "shortest_distances_Å": {"its O to the face's H": 2.04}, "bader_charge_of_the_bound_molecule_e": -0.03, "binding_energy_eV": {"r²SCAN+rVV10": -0.6, "rev-vdW-DF2": -0.48, "optB88-vdW": -0.69, "HSE06-D3(BJ)": -0.7, "ωB97M-V": -0.58, "spread": "0.22 eV (37%)"}, "vibrations": "calculated", "desorption": {"log10_prefactor_per_second_at_250_C": 15.4, "log10_rate_constant_per_second": {"r²SCAN+rVV10": [9.5, 10.7, 11.4], "rev-vdW-DF2": [11.0, 11.9, 12.5], "optB88-vdW": [8.5, 9.8, 10.7], "HSE06-D3(BJ)": [8.4, 9.8, 10.6], "ωB97M-V": [9.8, 10.9, 11.6], "spread": [2.6, 2.1, 1.9]}}}, "fastest_reaction_by_r²SCAN+rVV10_at_250_C": {"equation": "C–H* + RuO₄ → C–(RuO₄·H)*", "doubts": ["Some of these results are doubtful; see the notes after them."], "sort": "addition of the face's C–H to two of its oxo ligands", "lengths_at_its_top_Å": {"C–H, parting": 1.49, "H–O, forming": 1.12, "O–C, forming": 2.27}, "bader_charge_of_the_gas's_atoms_at_its_end_e": -1.21, "barrier_eV": {"r²SCAN+rVV10": 1.39, "rev-vdW-DF2": 1.3, "optB88-vdW": 1.37, "HSE06-D3(BJ)": 1.3, "ωB97M-V": 1.37, "spread": "0.09 eV (6%)"}, "top_eV": {"r²SCAN+rVV10": 0.78, "rev-vdW-DF2": 0.83, "optB88-vdW": 0.68, "HSE06-D3(BJ)": 0.6, "ωB97M-V": 0.79, "spread": "0.23 eV (29%)"}, "reaction_energy_eV": {"r²SCAN+rVV10": -1.36, "rev-vdW-DF2": -1.07, "optB88-vdW": -1.23, "HSE06-D3(BJ)": -2.16, "ωB97M-V": -2.54, "spread": "1.47 eV (108%)"}, "vibrations": "calculated", "log10_prefactor_per_second_at_250_C": 11.5, "notes_on_the_results": {"doubts": ["Its reaction energy is that of a lower form of the product, to which no way was calculated."]}}, "log10_rate_of_the_fastest_reaction_per_site_per_second": {"r²SCAN+rVV10": [-8.9, -7.2, -6.0], "rev-vdW-DF2": [-9.5, -7.7, -6.4], "optB88-vdW": [-7.7, -6.3, -5.2], "HSE06-D3(BJ)": [-6.7, -5.4, -4.5], "ωB97M-V": [-9.0, -7.3, -6.1], "spread": [2.8, 2.3, 1.9]}, "other_reactions": [{"equation": "O–H* + RuO₄ → O–RuO₃(OH)*", "r²SCAN+rVV10": {"top_eV": 0.74, "reaction_energy_eV": 0.54}, "notes_on_the_results": {"doubts": ["At 250 °C its product mostly falls back."]}}], "notes_on_the_results": {"doubts": ["The search for poses also met a reacted state at about -1.7 eV in r²SCAN+rVV10, below the bound molecule and every product on the surface that is given. No path to it is given, so the molecule may be held more firmly than these values and rates suggest."]}}}, "co_reactant_on_the_clean_surface": {"Cu(111)": {"cell": "0.88 nm², 64 atoms before the gas, 4×4 k-points and 510 eV", "whole_molecule": {"held_by": "no bond or hydrogen bond, going by distances", "shortest_distances_Å": {"its H to the face's Cu": 2.99}, "bader_charge_of_the_bound_molecule_e": -0.01, "binding_energy_eV": {"r²SCAN+rVV10": -0.04, "rev-vdW-DF2": -0.04, "optB88-vdW": -0.06, "spread": "0.02 eV"}, "vibrations": "calculated", "desorption": {"log10_prefactor_per_second_at_250_C": 11.4, "log10_rate_constant_per_second": {"r²SCAN+rVV10": [11.9, 11.8, 11.7], "rev-vdW-DF2": [12.0, 11.9, 11.8], "optB88-vdW": [11.8, 11.7, 11.6], "spread": [0.2, 0.2, 0.2]}}}, "fastest_reaction_by_r²SCAN+rVV10_at_250_C": {"equation": "H₂ → H* + H*", "doubts": ["Some of these results are doubtful; see the notes after them."], "sort": "scission of its H–H bond", "lengths_at_its_top_Å": {"H–H, parting": 0.91}, "bader_charge_of_the_gas's_atoms_at_its_end_e": -0.6, "barrier_eV": {"r²SCAN+rVV10": 0.37, "rev-vdW-DF2": 0.57, "optB88-vdW": 0.68, "spread": "0.31 eV (84%)"}, "top_eV": {"r²SCAN+rVV10": 0.33, "rev-vdW-DF2": 0.53, "optB88-vdW": 0.62, "spread": "0.29 eV (88%)"}, "reaction_energy_eV": {"r²SCAN+rVV10": -0.73, "rev-vdW-DF2": -0.38, "optB88-vdW": -0.28, "spread": "0.45 eV (62%)"}, "vibrations": "calculated", "log10_prefactor_per_second_at_250_C": 9.6, "notes_on_the_results": {"doubts": ["By r²SCAN+rVV10 at 250 °C its H could return within a second, so its rate holds only if that H is carried off.", "Its reaction energy is that of a lower form of the product, to which no way was calculated."]}}, "log10_rate_of_the_fastest_reaction_per_site_per_second": {"r²SCAN+rVV10": [0.7, 1.4, 1.8], "rev-vdW-DF2": [-1.7, -0.6, 0.2], "optB88-vdW": [-2.8, -1.5, -0.6], "spread": [3.5, 2.9, 2.4]}}}, "co_reactant_on_what_the_precursor_leaves_at_250_C": {"SiOCH": {"the_fragment": "It's the product of C–H* + RuO₄ → C–(RuO₄·H)*. The fragment is taken as given. By r²SCAN+rVV10 at 250 °C and 10 Pa it forms at 10^-7.2 s⁻¹ for each site, and falls back at 10^-6.3 s⁻¹. ·H₂ marks a ligand that has taken up two hydrogens. μ-O is an oxo ligand that also binds the face. An atom that is called the face's may be the fragment's.", "cell": "1.45 nm², 114 atoms before the gas, 1×1 k-points and 540 eV", "doubts": ["Some of these results are doubtful; see the notes after them."], "whole_molecule": {"held_by": "no bond or hydrogen bond, going by distances", "shortest_distances_Å": {"its H to the face's Ru": 2.99}, "bader_charge_of_the_bound_molecule_e": 0.01, "binding_energy_eV": {"r²SCAN+rVV10": -0.08, "rev-vdW-DF2": -0.06, "optB88-vdW": -0.08, "HSE06-D3(BJ)": -0.09, "ωB97M-V": -0.08, "spread": "0.03 eV"}, "vibrations": "calculated", "desorption": {"log10_rate_constant_per_second": {"r²SCAN+rVV10": ["at once", "at once", "at once"], "rev-vdW-DF2": ["at once", "at once", "at once"], "optB88-vdW": ["at once", "at once", "at once"], "HSE06-D3(BJ)": ["at once", "at once", "at once"], "ωB97M-V": ["at once", "at once", "at once"]}}}, "fastest_reaction_by_r²SCAN+rVV10_at_250_C": {"equation": "RuO₂(OH)(μ-O)* + H₂ → RuHO(OH)₂(μ-O)*", "sort": "transfer of its hydrogen to the fragment's O", "lengths_at_its_top_Å": {"H–H, parting": 0.98, "H–O, forming": 1.37, "Ru–H, forming": 1.81}, "bader_charge_of_the_gas's_atoms_at_its_end_e": 0.49, "barrier_eV": {"r²SCAN+rVV10": 1.11, "rev-vdW-DF2": 1.13, "optB88-vdW": 1.21, "HSE06-D3(BJ)": 1.24, "ωB97M-V": 1.31, "spread": "0.20 eV (18%)"}, "top_eV": {"r²SCAN+rVV10": 1.03, "rev-vdW-DF2": 1.08, "optB88-vdW": 1.12, "HSE06-D3(BJ)": 1.15, "ωB97M-V": 1.23, "spread": "0.20 eV (19%)"}, "reaction_energy_eV": {"r²SCAN+rVV10": -0.86, "rev-vdW-DF2": -0.67, "optB88-vdW": -0.66, "HSE06-D3(BJ)": -1.02, "ωB97M-V": -1.11, "spread": "0.45 eV (52%)"}, "vibrations": "calculated", "log10_prefactor_per_second_at_250_C": 10.6}, "log10_rate_of_the_fastest_reaction_per_site_per_second": {"r²SCAN+rVV10": [-9.4, -6.9, -5.3], "rev-vdW-DF2": [-9.9, -7.3, -6.0], "optB88-vdW": [-10.5, -7.8, -6.2], "HSE06-D3(BJ)": [-10.8, -8.0, -6.2], "ωB97M-V": [-11.7, -8.8, -6.8], "spread": [2.3, 1.9, 1.5]}, "other_reactions": [{"equation": "RuO₂(OH)(μ-O)* + H₂ → (RuO₂(OH)(μ-O)·H₂)*, with its H–H bond parted", "doubts": ["Some of these results are doubtful; see the notes after them."], "r²SCAN+rVV10": {"top_eV": 1.22, "reaction_energy_eV": -1.77}, "notes_on_the_results": {"doubts": ["A stretch of its way has no located saddle, and a higher one may lie there.", "The total spin changes on its way, and that crossing wasn't calculated.", "Its reaction energy is that of a lower form of the product, to which no way was calculated."]}}, {"equation": "RuO₂(OH)(μ-O)* + H₂ → RuHO₂(μ-O)* + H₂O", "r²SCAN+rVV10": {"top_eV": 1.3, "reaction_energy_with_the_by_product_in_the_gas_eV": 0.03}}], "notes_on_the_results": {"doubts": ["D3's coefficients for Ru switch near these structures, by a step of about 0.08 eV for each such atom, so HSE06-D3(BJ)'s values are less sure."]}}}, "comparison": {"about": "These are calculated steps on ideal slabs, and no forecast of whether or where a film grows, even where the methods agree. A rule that we built on such steps called 22 of 50 published cases of selective deposition rightly (44%), where always saying “no selectivity” gets 25. What follows comes from the same states as the rates above. The precursor's uptake is how often an empty site gains it for at least a second. Where the bound molecule stays that long, every collision is assumed to count, less any that a calculated saddle before that state turns back. Otherwise it's the collisions times the chance of its likeliest reaction that leaves its central atom there. It has a range where a product can fall back or carry that atom off, or where the whole molecule, if it ignored its neighbours, would fill most sites but leaves within a second, as the further step that uses that state up takes a second or no time. Where r²SCAN+rVV10 has a by-product leave within that second, its calculated exit is the further step, and gives no range.", "log10_of_the_precursor's_uptake_on_Cu(111)_over_that_on_SiOCH": {"r²SCAN+rVV10": [13.2, 11.5, 10.2], "rev-vdW-DF2": [13.8, 11.9, 10.6], "optB88-vdW": [12.0, 10.5, 9.5], "spread": [1.8, 1.4, 1.1]}, "at_250_C": "By r²SCAN+rVV10, on Cu(111) the precursor binds by 3.6 eV and stays, and is assumed to be taken up at every collision, which is an upper limit, as any barrier on its way in is left out. On SiOCH the precursor is taken up by reacting (C–H* + RuO₄ → C–(RuO₄·H)*), at about 10^-7 s⁻¹. On SiOCH a reaction whose path wasn't found could be faster. Its calculated uptake is at least tenfold faster on Cu(111) by all 3 methods."}, "run_times": {"about": "Measured hours of all the calculations that this pair draws on, most of which other records share. A card is a GPU.", "programs": ["dft", "dft", "PET-MAD-S 1.6.0", "simple-dftd3 1.7"], "r²SCAN+rVV10": {"core_hours": 486.19}, "rev-vdW-DF2": {"core_hours": 31.19}, "optB88-vdW": {"core_hours": 31.58}, "HSE06-D3(BJ)": {"core_hours": 0.11, "card_hours": 0.13}, "ωB97M-V": {"core_hours": 0.26, "card_hours": 0.24}, "searches, and other runs": {"core_hours": 123.57, "card_hours": 0.08}}}